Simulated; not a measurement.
{"formula": "Sr4GaSb4", "space_group": "P4_2/nmc", "property": "electric field gradients and quadrupole couplings", "method": {"name": "r²SCAN+rVV10", "program": "dft", "known_error": "In our tests on 74 crystals, 83 quadrupole couplings of various elements lay typically 10% from the measured ones, and within 25% four times in five, though small ones can be far off."}, "notes": ["The gradients are for atoms at rest. Vzz is the tensor's principal value of largest size. A coupling is the size of eQVzz/h, for the isotope's tabulated quadrupole moment Q (Stone, IAEA, INDC(NDS)-0833, 2021).", "Spin–orbit coupling is left out, which can move the gradients at and beside Sb. In our tests it moved some heavy elements' by next to nothing, and Bi's in Bi₂Se₃ by over half."], "caution": "Some of these results are doubtful; see the notes after them.", "values": {"sites": {"Sr": {"Vzz_1e21_V_per_m2": -1.83, "asymmetry": 0.37, "isotope": "87Sr", "quadrupole_coupling_size_MHz": 13.5, "highest_NQR_line_MHz": 2.23}, "Ga": {"Vzz_1e21_V_per_m2": 0.6, "asymmetry": 0.0, "isotope": "69Ga", "quadrupole_coupling_size_MHz": 2.48, "highest_NQR_line_MHz": 1.24}, "Sb": {"Vzz_1e21_V_per_m2": 22.8, "asymmetry": 0.13, "Vzz_axis": "towards a neighbouring Ga", "isotope": "121Sb", "quadrupole_coupling_size_MHz": 299, "highest_NQR_line_MHz": 89.3}}}, "structure": {"origin_choice": 2, "cell": {"a": 9.503, "c": 6.862}, "sites": [["Sr", "8g", 0.25, 0.0129, 0.5497], ["Ga", "2a", 0.75, 0.25, 0.75], ["Sb", "8g", 0.25, 0.5123, 0.0375]], "relaxed_in": "r²SCAN+rVV10", "starting_structure": "a calculated one from the Alexandria database"}, "ground_state": {"method": "r²SCAN+rVV10", "program": "dft", "energy_above_hull_meV_per_atom": 44, "magnetic_order": "none"}, "notes_on_the_results": {"notes": ["Among the atoms of Sb, Vzz lies along 4 different directions.", "By Löwdin's projections, Sb's p orbital along the axis of Vzz holds 1.07 electrons, and the two across it 1.37 each on average. These counts move charge from anions to cations, so they compare only between sites with like neighbours, and to about 0.03 electron. In our tests such counts followed large changes of a gradient, but not always those of about 10%.", "At Sr and Ga, a coarser mesh of k-points may change the gradient by up to a quarter, or by 0.04 × 10²¹ V/m² where it is small."]}, "run_times": {"this_property": ["r²SCAN+rVV10 single point with electric field gradients, 2 runs (18 atoms): 21 s (144 k-points) and 30 s (300 k-points) on 16 vCPUs.", "r²SCAN+rVV10 single point (18 atoms, 144 k-points): 26 s on 16 vCPUs (AMD EPYC).", "Together these used 21 vCPU-minutes."]}}